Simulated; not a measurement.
{"formula": "LiSr2SiO4F", "space_group": "P2_1/m", "property": "lattice thermal conductivity", "of": {"temperature_K": 600}, "method": {"name": "the phonons' Boltzmann equation with three-phonon, four-phonon and isotope scattering, and wave-like tunnelling between branches, on forces from r²SCAN", "program": "The DFT code, phono3py 4.13 and FourPhonon 1.3, with our own scripts for the force constants", "known_error": "In our tests near 300 K, some in PBEsol, crystals that were too anharmonic for this method or had imaginary modes came out at 0.3 to 4 times the measured value."}, "notes": ["The crystal is taken as perfectly ordered, and any mixing of its elements on one kind of site, as in a solid solution, would usually lower the conductivity, and greatly if their masses differ widely.", "An element's sites are numbered in the order in which the structure lists them.", "Wavevectors q are in the reciprocal axes of the conventional cell.", "The remaining notes are on the crystal's structure and ground state.", "The gap in r²SCAN is typically 20 to 30% too narrow, by our tests."], "caution": "Some of these results are doubtful; see the notes after them.", "values": {"conductivity_W_per_m_K": null}, "structure": {"cell": {"a": 6.547, "b": 5.402, "c": 6.936, "beta": 112.52}, "sites": [["Li", "2e", 0.148, 0.25, 0.8813], ["Sr", "2e", 0.1601, 0.25, 0.3732], ["Sr", "2e", 0.6355, 0.25, 0.8996], ["Si", "2e", 0.6546, 0.25, 0.3347], ["O", "2e", 0.4032, 0.25, 0.1563], ["O", "2e", 0.6601, 0.25, 0.5693], ["O", "4f", 0.2233, 0.5069, 0.7115], ["F", "2a", 0, 0, 0]], "relaxed_in": "r²SCAN", "starting_structure": "a calculated one from the Materials Project"}, "ground_state": {"method": "r²SCAN", "program": "dft", "energy_above_hull_meV_per_atom": 5, "magnetic_order": "none"}, "notes_on_the_results": {"notes": ["The conductivity isn't settled, since at 600 K the calculated widths of its phonons are on average 17.0% of their frequencies, counting none as over 100%, and we trust this perturbation theory only up to 8%. Without four-phonon scattering, whose calculated rates are unsure once they are so high, the mean width would be 9.2%. The fitted force constants give no imaginary phonon.", "The solution itself came to 1.08 W/(m K), as a mean over directions. That and the figures below may be far off, and count as no values. In our tests, crystals that were too anharmonic mostly came out at 0.4 to 0.9 times their measured conductivities, but CuI at 4 times. The force constants were fitted to the forces in 78 randomly displaced supercells, with Born charges found by perturbation theory with r²SCAN.", "By direction, the solution came to 0.99 W/(m K) along a, 1.17 along b and 1.14 along c, and its principal values are 0.92, 1.14 and 1.17. The lowest lies 10° from the normal to b and c.", "The heat capacity is 3.01 MJ/(m³ K). In displacements as large as classical thermal motion's, the cubic forces are 24% of the harmonic ones. The strongest bonds set that figure, which says little of a loosely held atom. Over all the modes, most of which carry little heat, the phonons' widths are on average 17.0% of their frequencies, and would be 9.2% without four-phonon scattering. Four-phonon collisions make 36% of the scattering of those that carry the heat.", "Half of the heat is carried by phonons below 105 cm⁻¹, and nine tenths below 500, in a spectrum that reaches 1047 and whose widest gap runs from 567 to 858. Half is carried by free paths of over 0.46 nm, in modes that hold 3.2% of the heat capacity. Half is carried by phonons that are faster than 2.4 km/s, and half by those that live longer than 0.25 ps. These medians follow whichever modes still carry the heat, so more scattering can raise them.", "By frequency, in steps of 100 cm⁻¹ from zero, the shares of the heat are 49, 20, 11, 6, 3, 4, 0, 0, 0 and 4%, with 1% above 1000. By branch, counted from the lowest at each wavevector, the first 6 carry 13, 24, 5, 5, 1 and 1%, and the other 48 together 50%.", "These are the 8 modes with the largest shares of the heat on this mesh of 441 wavevectors, each with its number of equivalent wavevectors, its frequency, speed and lifetime, and their joint share: branch 2 at q = (0, 0, 1/7), ×2, 27 cm⁻¹, 3.7 km/s, 9.9 ps, 5.6%; branch 2 at q = (0, 1/9, 0), ×2, 23 cm⁻¹, 3.4 km/s, 6.8 ps, 3.0%; branch 2 at q = (1/7, 0, 0), ×2, 26 cm⁻¹, 3.3 km/s, 4.9 ps, 2.4%; branch 4 at q = (1/7, 0, −1/7), ×2, 58 cm⁻¹, 6.8 km/s, 1.1 ps, 2.2%; branch 2 at q = (1/7, 1/9, −1/7), ×4, 44 cm⁻¹, 3.8 km/s, 1.9 ps, 2.0%; branch 1 at q = (0, 1/9, 1/7), ×4, 32 cm⁻¹, 3.1 km/s, 2.8 ps, 1.9%; branch 1 at q = (0, 0, 1/7), ×2, 24 cm⁻¹, 3.1 km/s, 4.5 ps, 1.9%; branch 2 at q = (0, 1/9, 1/7), ×4, 41 cm⁻¹, 3.7 km/s, 1.7 ps, 1.6%. The modes nearest Γ also stand for the longer waves that the mesh misses, so their shares, and those of the lowest frequencies, depend on the mesh. The four-phonon rates are sampled at random, so the lifetime and share of a mode that is scattered mostly that way can be far off.", "It would be 30% higher without four-phonon scattering, the same with one isotope of each element, and the same by relaxation times, which treat every collision as resisting the flow. Tunnelling between modes gives 66% of it, or 0.71 W/(m K), which is left out of the shares of the heat above. Our own correction for the longest sound waves, which phono3py's mesh samples poorly, gives 4% of the conductivity. In grains of 100 nm, whose walls scatter every phonon, it is 1.06 W/(m K), or 98% as much. That includes 0.71 W/(m K) of tunnelling, which was calculated again with the walls' scattering added to the modes' widths. Of the heat in those grains, tunnelling aside, half is carried below 120 cm⁻¹ and nine tenths below 508, and the lowest three branches carry 40%. With tunnelling, the conductivity within such a grain is 0.97 W/(m K) along a, 1.15 along b and 1.11 along c. Tunnelling isn't calculated again for the mean values without four-phonon scattering and with one isotope of each element, but is held at 0.71 W/(m K).", "By the fitted force constants, the lowest optical mode at Γ is 55 cm⁻¹, with 48% of its kinetic energy on O (26% on O3 and 20% on O2), 36% on Sr (27% on Sr1) and 16% on F; and the lowest mode of the waves that double the cell, at q = (1/2, 0, 0), is 36 cm⁻¹, with 55% of its kinetic energy on Sr (53% on Sr1) and 35% on O (33% on O3). Under 40 cm⁻¹ the fit can be off by tens of cm⁻¹, and can hide a weak instability. A mode can be low because its atoms are heavy, so these shares needn't show which atom is held most loosely.", "At 600 K its phonons are strongly damped. Heat then also shifts their frequencies, which is left out, and can change the value by a third or more.", "A separate calculation of its harmonic spectrum, by frozen waves, found no imaginary mode at its own wavevectors."]}, "run_times": {"this_property": ["Drawing of randomly displaced supercells: 2 s on 4 vCPUs (AMD EPYC).", "r²SCAN single point, 70 runs: from 6 s (72 atoms, 4 k-points) to 17 s (90 atoms, 6 k-points) on 16 vCPUs (AMD EPYC), summing to 12 min.", "r²SCAN single point, 12 runs: from 9 s (54 atoms, 4 k-points) to 22 s (90 atoms, 2 k-points) on 4 vCPUs (AMD EPYC), summing to 2.8 min.", "r²SCAN DFPT permittivity and Born charges with their ground state (18 atoms, 48 k-points, further k-points of its own for the field's response): 16 s on 16 vCPUs (AMD EPYC).", "phono3py and FourPhonon, phonon Boltzmann transport with three-phonon scattering and randomly sampled four-phonon processes, after a fit of force constants to given forces (18 atoms, 441 three-phonon q-points): 4.5 min on 16 vCPUs (AMD EPYC).", "Together these used 4.5 vCPU-hours."]}}